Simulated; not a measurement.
{"formula": "Ba4RhBi", "space_group": "C2/c", "property": "magnetic ground state among collinear orders", "method": {"name": "r²SCAN", "program": "dft", "known_error": "On metals with no moment on V to Ni or in an f shell in our tests, it told rightly whether a magnet has a net moment or is an antiferromagnet in 4 of 7, gave moments to 7 of 18 that have no magnetic order, and made weak magnets' moments several times too large. Its competing phases and elements may have used any of our builds. Put on one zero, their energies agreed within 0.13 meV per atom in nine of ten, but about one magnetic run in fifty ended in another state."}, "notes": ["The moments are spins alone, and a site's is that within a sphere whose radius is about 0.4 of its atom's shortest bond.", "The values with spin–orbit coupling rest on a further run, with no atom moved and the spins started along c. All the others leave it out.", "r²SCAN can give a metal moments that are too large, or that the real one lacks, and can choose the wrong order."], "caution": "Some of these results are doubtful; see the notes after them.", "values": {"magnetic_order": "ferromagnetic", "kind_of_order_is_decided_in_this_method": false, "net_moment_μB_per_formula_unit": 0.28, "magnetisation_T": 0.013, "site_moments_μB": {"Rh": 0.06}, "spin_polarisation_at_fermi_level_percent": -23, "with_spin_orbit": {"net_spin_moment_μB_per_formula_unit": 0.26}, "without_it_on_the_same_k_points": {"net_spin_moment_μB_per_formula_unit": 0.26}, "list_of_orders": [{"order": "parallel spins", "energy_meV_per_magnetic_atom": 0}, {"order": "no moments", "energy_meV_per_magnetic_atom": 26}]}, "structure": {"cell": {"a": 10.459, "b": 15.336, "c": 7.632, "beta": 123.04}, "sites": [["Ba", "8f", 0.113, 0.172, 0.0827], ["Ba", "8f", 0.2283, 0.4439, 0.3022], ["Rh", "4e", 0, 0.9973, 0.25], ["Bi", "4e", 0, 0.633, 0.25]], "relaxed_in": "r²SCAN", "starting_structure": "a calculated one from the Alexandria database"}, "ground_state": {"method": "r²SCAN", "program": "dft", "energy_above_hull_meV_per_atom": 97}, "notes_on_the_results": {"notes": ["By their coarse meshes of k-points, the list's energies can be several meV off.", "The polarisation is averaged over about 0.1 eV, and is negative since it favours the minority spin.", "The magnetic order is undecided, since no order with opposed spins was tried. The values are for parallel spins.", "This is the lowest state found from two collinear starts. The list's distances and energies, per Rh, are from rougher runs with fewer k-points, on the structure relaxed from parallel spins. With the two compared states relaxed and with the full k-points, the best other state lies 22 meV per Rh higher. Most of the moment lies outside the spheres of the atoms that count as magnetic, so these energies aren't couplings between those atoms' spins."]}}